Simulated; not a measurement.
{"formula": "Pt2Bi3", "space_group": "R-3c", "property": "Bader charges", "method": {"name": "r²SCAN+rVV10, with Bader's analysis of the density", "program": "our DFT code", "known_error": "In our tests on over 100 crystals, our DFT code's and VASP's mean charges of an element differed by 0.01 e in the median, and by about 0.3 e at most, in perchlorates, where our DFT code's match a calculation with all the electrons."}, "notes": ["A Bader charge is not an oxidation state: in a salt it's usually smaller, and in an alloy it also counts how the atoms share the space.", "Our own script averages the atoms' charges, and gives any maximum of the density on a bond between two like atoms of a non-metal or metalloid to those atoms.", "Electrons between the atoms, as in an electride, count as an atom's unless the density has a maximum there.", "The values leave out spin–orbit coupling."], "structure": {"cell": {"a": 7.241, "c": 16.891}, "sites": [["Pt", "12c", 0, 0, 0.1574], ["Bi", "18e", 0.3261, 0, 0.25]], "relaxed_in": "r²SCAN+rVV10", "starting_structure": "a calculated one from the Alexandria database"}, "values": {"mean_charges_e": {"Pt": -0.82, "Bi": 0.55}, "mean_basin_volumes_Å3": {"Pt": 23.9, "Bi": 26.7}}, "ground_state": {"method": "r²SCAN+rVV10", "program": "our DFT code", "energy_above_hull_meV_per_atom": 78, "magnetic_order": "none"}, "run_times": {"this_property": ["Our DFT code, r²SCAN+rVV10 single point with Bader charges (10 atoms, 7×7×7 k-mesh): 28 s on 4 vCPUs (AMD EPYC)."]}}